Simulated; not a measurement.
{"formula": "LiMoO2(PO4)", "space_group": "Pbcn", "property": "orbital make-up of the electronic states", "method": {"name": "r²SCAN, with Löwdin's projections of the states", "program": "our DFT code", "known_error": "In our tests on 61 crystals, our DFT code and VASP agreed within 0.05 eV on a centre and 1 point on a share nine times in ten, but another choice of orbitals often changes a share by 10 to 60% of itself, and typically moves a centre by 0.1 eV, or by 0.3 for an early metal's d and 0.7 for a metal's p."}, "notes": ["Our DFT code projects the states on free atoms' orbitals, made orthogonal by Löwdin's method, and our own script averages over energy, so counts and shares are approximate.", "A shell's centre is the mean energy of the middle 80% of its filled states, over all its element's atoms, and its marks are the means around their 10% and 90% points. Its count includes its share of the bonds, so a formally empty shell has one too.", "What a shell has below the lowest energy that is counted, as in the 2s bands of N, O and F, is left out, so its count can be short.", "Energies are from the valence-band top, and states are counted down to −12 eV. A shell may have gaps between its marks, so its centre is a mean and needn't be a level. Weight in a distant band can pull a mark far out, and the centre too.", "The shares of the highest filled and the lowest empty state are means over any states that are degenerate with them. Those within 0.3 eV can differ, since a flatter band nearby can outweigh that state.", "The rest of the states lies in shells that aren't named, such as most elements' outer s, or in no orbital, as between the atoms. Most metals' empty p shells aren't projected on, so their neighbours' counts and shares take in part of that weight.", "The remaining notes are on the crystal's structure and ground state.", "The gap in r²SCAN is typically 20 to 30% too narrow, by our tests."], "values": {"filled_shells": {"Mo 4d": {"electrons_per_atom": 3.4, "centre_eV": -4.39, "lower_mark_eV": -6.9, "upper_mark_eV": -2.6}, "P 3p": {"electrons_per_atom": 1.0, "centre_eV": -5.28, "lower_mark_eV": -6.8, "upper_mark_eV": -2.3}, "O 2p": {"electrons_per_atom": 4.9, "centre_eV": -2.83, "lower_mark_eV": -6.4, "upper_mark_eV": -0.7}}, "shares_within_0.3_eV_of_the_valence_band_top_percent": {"O 2p": 98, "the rest": 1}, "shares_within_0.3_eV_of_the_conduction_band_bottom_percent": {"Mo 4d": 61, "O 2p": 31, "P 3p": 1, "the rest": 6}, "shares_of_the_highest_filled_state_percent": {"O 2p": 99, "the rest": 1}, "shares_of_the_lowest_empty_state_percent": {"Mo 4d": 62, "O 2p": 29, "P 3p": 2, "the rest": 6}}, "structure": {"cell": {"a": 12.244, "b": 8.873, "c": 8.836}, "sites": [["Li", "8d", 0.1697, 0.1182, 0.1682], ["Mo", "8d", 0.1215, 0.2489, 0.5302], ["P", "8d", 0.1429, 0.3679, 0.9046], ["O", "8d", 0.0238, 0.3103, 0.9166], ["O", "8d", 0.1007, 0.1956, 0.3475], ["O", "8d", 0.1201, 0.0795, 0.622], ["O", "8d", 0.1507, 0.4737, 0.4645], ["O", "8d", 0.18, 0.357, 0.7405], ["O", "8d", 0.2111, 0.2587, 0.0052]], "relaxed_in": "r²SCAN", "starting_structure": "a measured one from the Crystallography Open Database"}, "ground_state": {"method": "r²SCAN", "program": "our DFT code", "energy_above_hull_meV_per_atom": 0, "magnetic_order": "none"}, "run_times": {"this_property": ["Our DFT code, r²SCAN single point with density of states (72 atoms, 3×3×3 k-mesh, 245-point k-mesh for the density of states): 2.6 min on 16 vCPUs (Intel Xeon)."]}}